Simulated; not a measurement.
{"formula": "AgNO2", "space_group": "Imm2", "property": "Seebeck coefficient against doping and temperature", "of": {"carriers": "holes"}, "method": {"name": "Boltzmann equation at a constant relaxation time, on HSE06's bands with spin–orbit coupling, as our own script fitted them to its levels and r²SCAN's", "program": "The DFT code and BoltzTraP2 26.3.1", "known_error": "In our only tests with gaps over 1 eV in r²SCAN, on three oxides and TiCoSb, whose gaps reach 2.2 eV, it fell short of all 14 measured coefficients, typically by a third."}, "notes": ["BoltzTraP2 interpolated the bands from 359 k-points that symmetry leaves distinct, and misses further points near the edges by about 1 meV.", "Each mass is that of one parabolic band with as many holes and the same conductivity or Seebeck coefficient.", "The values without an axis are for grains of all orientations side by side.", "While one sign of carrier conducts, the coefficient depends on how the relaxation time changes with energy, and not on its length. The second set of values has scattering in proportion to the density of states, which in doped crystals missed measurements by more, nearly always falling short, and sometimes had the wrong sign.", "Doping only moves the Fermi level in the static crystal's bands, which is crude at 10²¹ per cm³. Phonon drag and polarons are left out, and whether the crystal can be so doped or so heated isn't calculated.", "The remaining notes are on the crystal's structure and ground state.", "r²SCAN+rVV10 puts Cu's and Ag's filled d levels too high, so such a compound's gap is typically 0.8 to 1.5 eV too narrow, and can close."], "caution": "The crystal's structure or ground state is in some doubt; see the notes after the results.", "structure": {"cell": {"a": 3.159, "b": 6.336, "c": 5.115}, "sites": [["Ag", "2a", 0, 0, 0], ["N", "2a", 0, 0, 0.4414], ["O", "4d", 0, 0.1662, 0.5738]], "relaxed_in": "r²SCAN+rVV10", "starting_structure": "a measured one from the Crystallography Open Database"}, "values": {"net_doping_per_cm3": [1e+18, 1e+19, 1e+20, 1e+21], "seebeck_coefficient_microvolt_per_K": {"300 K": [638, 441, 248, 99], "600 K": [743, 545, 349, 172], "900 K": [802, 604, 406, 218]}, "seebeck_coefficient_with_scattering_by_density_of_states_microvolt_per_K": {"300 K": [581, 383, 194, 52], "600 K": [677, 479, 284, 116], "900 K": [740, 542, 346, 167]}, "seebeck_coefficient_by_axis_microvolt_per_K": {"a": {"300 K": [633, 435, 242, 93], "600 K": [730, 532, 336, 156], "900 K": [780, 581, 384, 193]}, "b": {"300 K": [636, 438, 246, 96], "600 K": [742, 544, 348, 172], "900 K": [803, 605, 408, 220]}, "c": {"300 K": [642, 444, 252, 102], "600 K": [749, 551, 355, 176], "900 K": [808, 610, 412, 223]}}, "conductivity_over_relaxation_time_1e18_per_ohm_m_s": {"300 K": [0.017, 0.17, 1.7, 16], "600 K": [0.016, 0.16, 1.6, 16], "900 K": [0.016, 0.16, 1.6, 15]}, "conductivity_over_relaxation_time_by_axis_1e18_per_ohm_m_s": {"a": {"300 K": [0.01, 0.1, 1.0, 8.9], "600 K": [0.009, 0.09, 0.89, 8.2], "900 K": [0.0079, 0.079, 0.79, 7.4]}, "b": {"300 K": [0.015, 0.15, 1.5, 14], "600 K": [0.014, 0.14, 1.4, 14], "900 K": [0.014, 0.14, 1.4, 13]}, "c": {"300 K": [0.026, 0.26, 2.6, 26], "600 K": [0.026, 0.26, 2.6, 25], "900 K": [0.025, 0.25, 2.5, 25]}}, "fermi_level_below_the_valence_band_top_eV": {"300 K": [-0.13, -0.07, 0.0, 0.11], "600 K": [-0.31, -0.19, -0.07, 0.08], "900 K": [-0.52, -0.34, -0.16, 0.04]}, "conductivity_mass_in_electron_masses": {"300 K": [1.6, 1.6, 1.6, 1.7], "600 K": [1.7, 1.7, 1.7, 1.8], "900 K": [1.8, 1.8, 1.8, 1.8]}, "seebeck_mass_in_electron_masses": {"300 K": [3.1, 3.1, 3.1, 3.5], "600 K": [3.5, 3.5, 3.5, 3.7], "900 K": [3.6, 3.6, 3.6, 3.7]}, "highest_power_factor_over_relaxation_time_1e10_W_per_m_K2_s": {"300 K": 16, "600 K": 46, "900 K": 72}, "doping_at_that_power_factor_per_cm3": {"300 K": 1e+21, "600 K": 1e+21, "900 K": 1e+21}, "seebeck_coefficient_at_that_power_factor_microvolt_per_K": {"300 K": 99, "600 K": 172, "900 K": 218}, "with_a_coefficient_of_at_least_100_microvolt_per_K": {"highest_power_factor_over_relaxation_time_1e10_W_per_m_K2_s": {"300 K": 16}, "doping_at_that_power_factor_per_cm3": {"300 K": 1e+21}, "seebeck_coefficient_at_that_power_factor_microvolt_per_K": {"300 K": 100}}, "gap_of_these_bands_eV": 2.65}, "ground_state": {"method": "r²SCAN+rVV10", "program": "dft", "energy_above_hull_meV_per_atom": 103, "magnetic_order": "none"}, "notes_on_the_results": {"notes": ["The bands are r²SCAN's, corrected by a fit to HSE06's own levels at 79 k-points. Near the edges the fit misses a point that is left out of it by about 1 meV, on average.", "The bands have a gap of 2.65 eV, against a gap of 1.36 eV in r²SCAN with spin–orbit coupling.", "Within 0.3 eV of their top, the valence bands have maxima at the zone-boundary point k = (0.5, 0.5, 0) (2 valleys). Here k is in the reciprocal axes of the conventional cell. Valleys with a barrier of under 15 meV between them count as one.", "The highest power factor is sought among the dopings of 10¹⁷ to 10²¹ per cm³ that give the coefficient the carriers' own sign, and leave the Fermi level within 0.5 eV of the gap. At 300, 600 and 900 K it is still rising at one of those limits. At 300 K its coefficient is under 100 μV/K in size, so the carriers' own conduction of heat would leave a poor thermoelectric.", "The remaining notes are on the crystal's structure and ground state.", "Its volume ends 9% smaller and its cell's a ends 10% shorter than in the measured structure from which it began, which is beyond the usual error.", "The crystal's strongest bonds, judged by their lengths, formed chains before its relaxation, and now form a three-dimensional network."]}, "run_times": {"this_property": ["r²SCAN single point, 2 runs (4 atoms): 6 s (192 k-points) and 8 s (720 k-points) on 4 vCPUs (AMD EPYC).", "r²SCAN single point with band energies, 3 runs (4 atoms, 192 k-points): from 5 s (bands at 45 k-points) to 10 s (bands at 229 k-points) on 4 vCPUs (AMD EPYC), summing to 22 s.", "r²SCAN+SOC single point with band energies, 3 runs (4 atoms, 192 k-points): from 7 s (bands at 12 k-points) to 14 s (bands at 120 k-points) on 4 vCPUs (AMD EPYC), summing to 30 s.", "r²SCAN+SOC single point with band energies (4 atoms, 192 k-points, bands at 285 k-points): 10 s on 16 vCPUs (AMD EPYC).", "Gaussian-process model of a hybrid's correction to the bands, 3 runs: 1 to 2 s each on 4 vCPUs (AMD EPYC), summing to 5 s.", "HSE06+SOC single point with band energies, 2 runs (4 atoms, 144 k-points, light settings): 21 s (bands at 28 k-points) and 24 s (bands at 20 k-points) on 16 vCPUs (AMD EPYC).", "BoltzTraP2, band interpolation and Boltzmann transport (4 atoms, 6 bands, 359 irreducible k-points): 7 s on 4 vCPUs (AMD EPYC).", "BoltzTraP2, band interpolation and search for valleys (4 atoms, 6 bands, 359 irreducible k-points): 4 s on 4 vCPUs (AMD EPYC).", "Together these used 20 vCPU-minutes."]}}